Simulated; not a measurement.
{"formula": "Fe3Al2", "space_group": "Fdd2", "property": "relaxed structure and formation energy", "method": {"name": "r²SCAN", "program": "dft", "known_error": "On magnetic metals in our tests, it missed measured formation enthalpies by 0.08 eV per atom and volumes by 2% on average. Its competing phases and elements may have used one too. Put on one zero, their energies agreed within 0.13 meV per atom in nine of ten, but about one magnetic run in fifty ended in another state."}, "notes": ["A learned potential took the relaxation's first steps, and DFT finished it. No distortion of lower symmetry was looked for, except any that an order of spins or orbitals brings, so the crystal may be unstable against one.", "The hull is built from a list of measured and predicted phases of these elements, in the same method. Most of those were relaxed by a learned potential and then loosely by DFT, which in a few left the potential's cell as it was.", "In our tests the cohesive energies of 22 transition metals missed by 0.4 eV per atom on average, and a compound carries its elements' errors in proportion.", "The states at the Fermi level are averaged over about 0.1 eV.", "A label such as Fe1 counts that element's sites, in the structure's order.", "The formation energy is relative to ferromagnetic bcc Fe and fcc Al.", "Our list of phases has no other structure of this formula, so none was compared.", "r²SCAN puts the magnetic metals Cr, Fe and Co too low in energy beside many of their compounds, so one that has been made can seem unstable, most of all where that element is among its competing phases. In our tests, the formation energies of CoSb, Co₂P, Zr₂Co, HfCo₂, FeGe, FeSi and Cr₃Si lay about 0.1 to 0.2 eV per atom above measured ones, but those of Pt's alloys with Cr or Fe (CrPt₃, FePt, FePt₃ and Fe₃Pt) lay about as far below.", "r²SCAN can give a metal moments that are too large, or that the real one lacks, and can choose the wrong order."], "values": {"formation_energy_eV_per_atom": -0.152, "energy_above_hull_meV_per_atom": 82, "cohesive_energy_eV_per_atom": 4.39, "band_gap_eV": 0.0, "states_at_fermi_level_per_eV_per_atom": 0.48, "unenhanced_sommerfeld_coefficient_mJ_per_K2_per_mol_of_atoms": 1.14, "density_g_per_cm3": 5.81, "volume_Å3_per_atom": 12.66, "magnetic_order": "ferromagnetic", "kind_of_order_is_decided_in_this_method": true, "net_moment_μB_per_formula_unit": 7.28, "dimensions_of_bonding": 3, "is_polar": true, "nearest_neighbours_Å": {"Fe–Al": 2.49, "Fe–Fe": 2.5}, "neighbours": {"Fe1": "6 Al (2 at 2.49, 2 at 2.52 and 2 at 2.65 Å) and 6 Fe (2 at 2.50, 2 at 2.81 and 2 at 2.85 Å) [distorted anticuboctahedron]", "Fe2": "6 Fe at 2.50 to 2.85 Å and 6 Al at 2.55 to 2.74 Å", "Al": "9 Fe at 2.49 to 2.74 Å and 2 Al at 2.70 Å"}, "lowest_mixture_of_other_formulas": [{"formula": "Fe2Al", "space_group": "P-3m1", "share_of_atoms": 0.72, "formation_energy_eV_per_atom": -0.227, "structure_is_from": "Alexandria"}, {"formula": "Fe3Al4", "space_group": "C2/m", "share_of_atoms": 0.28, "formation_energy_eV_per_atom": -0.251, "structure_is_by_analogy": true}], "energy_above_that_mixture_meV_per_atom": 82}, "structure": {"cell": {"a": 8.737, "b": 12.414, "c": 4.671}, "sites": [["Fe", "8a", 0, 0, 0], ["Fe", "16b", 0.0333, 0.0983, 0.4624], ["Al", "16b", 0.0264, 0.1985, 0.9391]], "relaxed_in": "r²SCAN", "before_relaxation": {"source": "a calculated one from the Alexandria database", "space_group": "Fdd2", "cell": {"a": 8.681, "b": 12.414, "c": 4.669}, "sites": [["Fe", "8a", 0, 0, 0], ["Fe", "16b", 0.0353, 0.0991, 0.4559], ["Al", "16b", 0.0288, 0.198, 0.9349]]}}, "run_times": {"relaxation_and_ground_state": ["The learned potential PET-OMat, first guess at the structure, which DFT may not use (10 atoms): 8 s on 4 vCPUs (Intel Xeon).", "r²SCAN single point, 2 runs (10 atoms): 12 s (480 k-points, light settings) and 13 s (81 k-points, spin-polarised) on 4 vCPUs (AMD EPYC).", "r²SCAN single point, 13 runs (spin-polarised): from 12 s (10 atoms, 480 k-points, light settings) to 45 s (20 atoms, 240 k-points, light settings) on 16 vCPUs (AMD EPYC), summing to 5.5 min.", "r²SCAN relaxation, 3 runs (spin-polarised): from 30 s (10 atoms, 324 k-points, 7 steps) to 53 s (20 atoms, 144 k-points, 8 steps) on 16 vCPUs (AMD EPYC), summing to 1.9 min.", "r²SCAN single point with band energies (10 atoms, 768 k-points, bands at 298 k-points, spin-polarised): 40 s on 16 vCPUs (AMD EPYC).", "Together these used 2.2 vCPU-hours."]}}